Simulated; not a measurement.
{"formula": "GaSn2Ge", "space_group": "I-42d", "property": "Mössbauer parameters", "of": {"nucleus": "119Sn"}, "method": {"name": "r²SCAN", "program": "dft", "known_error": "In our tests its isomer shifts missed 27 measured ones by 0.12 mm/s on average, and its splittings were typically a quarter off, and too large for tin(II)."}, "notes": ["The parameters are for atoms at rest. Velocities are for the γ ray of 23.87 keV. The splitting has the sign of eQVzz, for the excited level's tabulated quadrupole moment Q of −132 mb (Stone, IAEA, INDC(NDS)-0833, 2021).", "The isomer shift is against CaSnO₃ or SnO₂, from the density at the nucleus by a straight line that is fitted to the measured shifts of 27 sites. How well it ranks similar crystals hasn't been tested.", "Spin–orbit coupling is left out, which can move the gradients at and beside Sn. In our tests it moved some heavy elements' by next to nothing, and Bi's in Bi₂Se₃ by over half.", "The remaining notes are on the crystal's structure and ground state.", "r²SCAN puts grey tin, the reference for Sn, about 0.1 eV per atom too far below white tin, the metal (against the real difference in Mehl et al., arXiv:2010.07168). So a metal's formation energy can be about 0.1 eV too high for each Sn atom, as our fit to measured intermetallics also finds, with a wide scatter. That changes its energy above the hull only where elemental Sn is a competing phase."], "structure": {"cell": {"a": 6.198, "c": 12.077}, "sites": [["Ga", "4a", 0, 0, 0], ["Sn", "8d", 0.2501, 0.25, 0.125], ["Ge", "4b", 0, 0, 0.5]], "relaxed_in": "r²SCAN", "starting_structure": "a calculated one from the Alexandria database"}, "values": {"sites": {"Sn": {"isomer_shift_mm_per_s": 2.06, "quadrupole_splitting_mm_per_s": -0.39, "Vzz_1e21_V_per_m2": 4.53, "asymmetry": 0.44, "Vzz_axis": "at 36° to its shortest bond (to Ge)"}}}, "ground_state": {"method": "r²SCAN", "program": "dft", "energy_above_hull_meV_per_atom": 97, "magnetic_order": "none"}, "notes_on_the_results": {"notes": ["By Löwdin's projections, Sn's valence shell holds 1.30 s and 2.43 p electrons, of which the p orbital along the axis of Vzz holds 0.76 electrons, and the two across it 0.84 each on average. These counts move charge from anions to cations, so they compare only between sites with like neighbours, and to about 0.03 electron. In our tests an imbalance of under 0.2 electron followed the gradient poorly. In a few test crystals an s electron was worth about +3.6 mm/s of shift, and a p electron −0.4."]}, "run_times": {"this_property": ["r²SCAN single point with electric field gradients (8 atoms, 2,025 k-points): 18 s on 16 vCPUs (AMD EPYC).", "r²SCAN single point with electric field gradients (8 atoms, 864 k-points): 32 s on 4 vCPUs (AMD EPYC).", "r²SCAN single point (8 atoms, 392 k-points): 25 s on 4 vCPUs (AMD EPYC).", "Together these used 8.6 vCPU-minutes."]}}